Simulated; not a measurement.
{"formula": "Mg2Co12P7", "space_group": "P-6", "property": "electric field gradients and quadrupole couplings", "method": {"name": "r²SCAN", "program": "dft", "known_error": "In our tests on 74 crystals, none a known magnet or with a U, 83 quadrupole couplings lay typically 10% from the measured ones, but small ones can be far off, and in four salts with nearly degenerate d orbitals Fe's Mössbauer splittings were mostly 1.6 to 3 times too large."}, "notes": ["The gradients are for atoms at rest. Vzz is the tensor's principal value of largest size. A coupling is the size of eQVzz/h, for the isotope's tabulated quadrupole moment Q (Stone, IAEA, INDC(NDS)-0833, 2021). A site's number counts its element's sites in the structure's order.", "The gradients are those of the magnetic state, whose order, uneven filling of the orbitals or slight distortion can give a site a gradient or an asymmetry that the structure's symmetry forbids. Where it makes a site's atoms differ, the largest is given. An NQR line leaves out the hyperfine field of that order, which would split it.", "The remaining notes are on the crystal's structure and ground state.", "r²SCAN can give a metal moments that are too large, or that the real one lacks, and can choose the wrong order."], "caution": "Some of these results are doubtful; see the notes after them.", "values": {"sites": {"Mg1": {"Vzz_1e21_V_per_m2": 0.01}, "Mg2": {"Vzz_1e21_V_per_m2": -0.12, "asymmetry": 0.0, "isotope": "25Mg", "quadrupole_coupling_size_MHz": 0.567, "highest_NQR_line_MHz": 0.17}, "Co1": {"Vzz_1e21_V_per_m2": -2.49, "asymmetry": 0.34, "Vzz_axis": "at right angles to c", "isotope": "59Co", "quadrupole_coupling_size_MHz": 25.3, "highest_NQR_line_MHz": 5.36}, "Co2": {"Vzz_1e21_V_per_m2": -2.61, "asymmetry": 0.79, "Vzz_axis": "at right angles to c", "isotope": "59Co", "quadrupole_coupling_size_MHz": 26.5, "highest_NQR_line_MHz": 5.3}, "Co3": {"Vzz_1e21_V_per_m2": -1.68, "asymmetry": 0.61, "Vzz_axis": "at right angles to c", "isotope": "59Co", "quadrupole_coupling_size_MHz": 17.1, "highest_NQR_line_MHz": 3.51}, "Co4": {"Vzz_1e21_V_per_m2": -1.39, "asymmetry": 0.85, "Vzz_axis": "at right angles to c", "isotope": "59Co", "quadrupole_coupling_size_MHz": 14.1, "highest_NQR_line_MHz": 2.79}, "P1": {"Vzz_1e21_V_per_m2": 4.75, "asymmetry": 0.0}, "P2": {"Vzz_1e21_V_per_m2": 2.42, "asymmetry": 0.96}, "P3": {"Vzz_1e21_V_per_m2": -1.97, "asymmetry": 0.51}}}, "structure": {"cell": {"a": 8.862, "c": 3.467}, "sites": [["Mg", "1a", 0, 0, 0], ["Mg", "1d", "1/3", "2/3", 0.5], ["Co", "3j", 0.104, 0.396, 0], ["Co", "3j", 0.3924, 0.215, 0], ["Co", "3k", 0.0503, 0.7734, 0.5], ["Co", "3k", 0.5339, 0.0992, 0.5], ["P", "1e", "2/3", "1/3", 0], ["P", "3j", 0.079, 0.6271, 0], ["P", "3k", 0.2589, 0.0423, 0.5]], "relaxed_in": "r²SCAN", "starting_structure": "a measured one from the Crystallography Open Database"}, "ground_state": {"method": "r²SCAN", "program": "dft", "energy_above_hull_meV_per_atom": 0, "magnetic_order": "ferromagnetic"}, "notes_on_the_results": {"notes": ["By Löwdin's projections, Co1's d orbitals hold 8.07 electrons, and dxy + dx²−y² − (dxz + dyz)/2 − dz² is −0.02, with z along the axis of Vzz; Co2's d orbitals hold 8.05 electrons, and dxy + dx²−y² − (dxz + dyz)/2 − dz² is −0.04, with z along the axis of Vzz; Co3's d orbitals hold 8.08 electrons, and dxy + dx²−y² − (dxz + dyz)/2 − dz² is +0.06, with z along the axis of Vzz. These counts move charge from anions to cations, so they compare only between sites with like neighbours, and to about 0.03 electron. A positive imbalance makes Vzz more positive, but uneven p orbitals, which aren't counted, often outweigh it.", "At Mg1, Mg2, P1, P2 and P3, a coarser mesh of k-points may change the gradient by up to a quarter, or by 0.04 × 10²¹ V/m² where it is small.", "At Mg1 the asymmetry comes out as 0.00, and 25Mg's coupling and highest NQR line as 0.051 and 0.015 MHz. Only Vzz is given as a value, and it shows only that the gradient is near zero, since in a metal so small a one may be mostly the k-mesh's noise.", "Where the asymmetry is near 1, Vzz's sign and axis say little."]}, "run_times": {"this_property": ["r²SCAN single point with electric field gradients, 2 runs (21 atoms, spin-polarised): 2.4 min (504 k-points) and 2.6 min (882 k-points) on 16 vCPUs (AMD EPYC).", "r²SCAN single point (21 atoms, 576 k-points, spin-polarised): 3.0 min on 16 vCPUs (AMD EPYC).", "Together these used 2.1 vCPU-hours."]}}